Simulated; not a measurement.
{"formula": "Cs2AlHF4", "space_group": "P4/mmm", "property": "refractive index and optical absorption", "method": {"name": "r²SCAN by independent particles, moved to HSE06's gap, without excitons, local fields, phonons or spin–orbit coupling", "program": "dft", "known_error": "In our tests on 54 crystals with direct gaps over 1.2 eV, it missed the refractive index measured below the gap by 3% on average, while Abbe numbers were about a quarter too high, and absorption near the edge was often only half the measured."}, "notes": ["The onsets rest on HSE06's gap, which is too narrow in such halides, and leave out excitons, which lower a real edge and so take back part of that error. In our tests on five, that gap lay from 1.5 eV under the measured edge of absorption to 0.3 above it.", "Coordinates of k are in the reciprocal axes of the conventional cell.", "The remaining notes are on the crystal's structure and ground state.", "The gap of a halide in r²SCAN is typically 25 to 35% too narrow, by our tests."], "structure": {"cell": {"a": 6.618, "c": 3.783}, "sites": [["Cs", "2e", 0, 0.5, 0.5], ["Al", "1a", 0, 0, 0], ["H", "1b", 0, 0, 0.5], ["F", "4j", 0.1917, 0.1917, 0]], "relaxed_in": "r²SCAN", "starting_structure": "a calculated one, made by putting other elements into a structure from the Materials Project or the Crystallography Open Database and relaxing it with the learned potential PET-OMat"}, "values": {"refractive_index_at_long_wavelengths": 1.48, "electronic_permittivity": 2.18, "refractive_index_at_589_nm": 1.49, "refractive_index_at_589_nm_by_polarisation": {"across c": 1.47, "along c": 1.52}, "birefringence_at_long_wavelengths": 0.043, "birefringence_at_589_nm": 0.046, "abbe_number": 67, "onset_of_direct_absorption_at_1_per_μm_eV": 6.32, "onset_above_band_gap_eV": 0.75, "onset_of_direct_absorption_at_10_per_μm_eV": 7.71, "direct_absorption_at_589_nm_per_μm": 0, "efficiency_of_an_ideal_solar_cell_0.5_μm_thick_by_direct_absorption_percent": 0.0}, "ground_state": {"method": "r²SCAN", "program": "dft", "energy_above_hull_meV_per_atom": 34, "magnetic_order": "none"}, "notes_on_the_results": {"notes": ["Every transition is moved up by 0.66 eV, which makes the least direct gap 6.28 eV, as in HSE06. The band gap in HSE06 is 5.57 eV, and without phonons nothing is absorbed between the two.", "The transition across r²SCAN's least direct gap, at a point near k = (0, 0, 0.18), is weak: its Kane energy 2|p|²/m is 0.33 eV, as a mean over polarisations (0.00 across c and 0.98 along c). No transition at that point up to 3.0 eV higher has a mean Kane energy of 1 eV.", "Some polarisation reaches 1 per μm at 6.28 eV, and at 6.64 eV all of them do, a spread of 0.35 eV. By axis, it is first reached at 6.64 eV across c and 6.28 eV along c.", "Up to 13 eV, the mean ε₂, smoothed by 0.1 eV, has peaks of 0.87 at 8.0 eV and 1.5 at 10.6 eV."]}, "run_times": {"this_property": ["HSE06 single point with band energies (8 atoms, 45 k-points, bands at 5 k-points): 5 s on 16 vCPUs (Intel Xeon 6975P-C).", "r²SCAN single point with independent-particle optics (8 atoms, 90 k-points, 45-point k-mesh for the optics, 60 bands, k·p interpolation between the k-points): 25 s on 4 vCPUs (Intel Xeon).", "r²SCAN single point with independent-particle optics (8 atoms, 90 k-points, 1 k-point for the optics, 22 empty bands): 10 s on 4 vCPUs (Intel Xeon).", "Together these used 3.7 vCPU-minutes."]}}